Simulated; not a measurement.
{"film": "amorphous InGaZnO₄ (cooled at 270 K/ps)", "defect": "an oxygen vacancy", "method": "Plane-wave PAW DFT in VASP 6.6.1, with the potentials In_d, Ga_d_GW, Zn, O and H, at 450 eV, in a periodic amorphous cell of about 72 metal atoms, made self-consistent at the one k-point (¼, ¼, ¼). Each run begins with a rough one in PBEsol, which in a charged cell gives a BRMIX warning, as it starts from neutral atoms. Every run is a single point at a structure that r²SCAN relaxed in our DFT code, in a cell that a learned potential had quenched. A defect's structure is a minimum from a search about one site. It needn't be the lowest there, nor its charge the stable one. The cell has one defect for about 100 O, and a uniform background cancels any charge. Its O are matched to the perfect film's by the least movement, which also names any vacant site, and a distance from the defect is from the nearest of that site and its H. The O K edge is the absorption of X-rays by one O's 1s electron, in the dipole approximation, as the mean of three polarisations. The cell is made self-consistent, without spin, with a whole 1s electron or half of one taken from that O and from the cell, in the meta-GGA r²SCAN or LAK. With that density held, the empty levels are found at four special k-points. A line's energy is its level, plus the cost in total energy of the whole hole in the same functional, plus one constant for each method, which puts crystalline ZnO's highest peak at 537.6 eV, the median of seven published spectra, which span 1.1 eV. Lines are Gaussians, 1 eV wide at half height, and there are no vibrations or excitations of a second electron. Everything is for 528 to 548 eV. The edge is where the cross-section first reaches 0.25 Mb, the mean energy is weighted by it, and a peak is a maximum that stands out by 3% of the highest. An initial-state shift is the depth of r²SCAN's 1s level with no hole, less the mean in the perfect cell. For that, the levels of the half of the atoms that lie furthest from the defect are aligned with the perfect cell's. The O is the hydroxyl's, or at a vacancy the one within 4 Å whose level the vacancy changes most, up or down. It's compared with the O at the same site of the perfect film. A film's spectrum would be the mean over all its O. The initial-state shifts aren't corrected for the charged defect's periodic images or background. In, Ga and Zn count as bonded to O within 2.65, 2.35 and 2.5 Å, and to H within 2.45, 2.2 and 2.25, and H to O within 1.3.", "film's_making": "The film is modelled by 8 cubic, periodic and stoichiometric cells of 168 atoms, with no surface and no hydrogen of their own. A learned potential cooled each from a melt, at 270 K/ps from 1,900 to 700 K, at no pressure. r²SCAN relaxed the cells to zero pressure, though a cube keeps a shear stress of about 1 GPa, and aged them: it put a vacancy (neutral, and +2) or a proton at each O, or a hydride beside each metal atom, relaxed, undid that and relaxed again, and kept any form that was over 0.04 eV lower with no O–O or metal–metal bond. A wider search can still find lower ones. A sputtered or ALD film isn't made so, and its structure may differ.", "known_errors": "At three sites in r²SCAN with a whole hole, a 3×3×3 mesh in place of the four k-points changed the cross-section by 1% on average, and moved the edge and peaks by at most 0.1 eV, though a faint peak can come or go. No larger cell was tried, and no second code has repeated a spectrum.", "lab_check": "Six measured peaks of crystalline β-Ga₂O₃, In₂O₃ and Mg(OH)₂ were compared with our nearest ones. On the scale that we had fixed beforehand, from the highest peaks of ZnO and MgO, r²SCAN's with a whole hole were 1.0 eV off on average, or 30% of the peaks' spacing, which misses our bar of 15%. That matched different peaks of MgO, so after seeing the spectra we set the scale here on ZnO alone. On it the miss is 0.5 eV (15%) with a whole hole in either functional, which is no fresh test. Half a hole does as well on the oxides, but gives no separate first peak in the hydroxide. The heights weren't checked, and we found no measured spectrum of a film like these or of a defect.", "series": "O K edges: oxygen vacancies in amorphous InGaZnO₄ (cooled at 270 K/ps)", "cell": {"name": "cell 5, site 112", "atoms_with_no_defect": "In24 Ga24 Zn24 O96", "side_Å": 12.91, "film's_density_g/cm³": 5.75}, "charge": "+2", "metals_about_the_vacant_site_in_the_perfect_film": "In2Ga", "atoms_within_4_Å_of_the_defect_or_described_below,_by_their_numbers_in_this_cell,_xyz_in_Å": "the vacant site: 0.00 0.00 0.00; Ga 39: 0.17 1.47 -1.51; O 78: 0.75 2.13 0.17; O 109: -0.67 -0.06 -2.19; In 13: 0.34 1.23 2.09; In 4: -1.73 -1.74 -1.38; O 156: -1.51 2.34 -1.32; O 117: 2.03 -2.27 -0.62; O 84: -3.15 -0.29 -0.51; O 79: 1.67 1.46 -2.51; O 163: -1.50 -3.00 0.21; O 115: 1.13 -0.24 3.17; Ga 34: 2.53 -2.07 1.11; O 147: -1.34 2.30 2.31; O 74: 3.38 -0.46 1.27; O 97: 1.26 -2.78 2.25; In 19: -1.52 3.47 0.49; O 149: -0.20 -2.90 -2.60; Ga 38: 2.45 2.97 0.68; O 81: 2.18 2.27 2.40", "about_this_form": ["The perfect film here is a lower form of the cell, to which the search for this defect led.", "The film doesn't go back once this defect is undone, so its changes include a lasting rearrangement."], "O": "atom 78", "is": "the most changed O within 4 Å", "neighbours_(and_how_many_O_each_metal_has)": "Ga at 1.89 Å (4 O), Ga at 1.97 Å (4 O), In at 2.16 Å (4 O)", "from_the_defect_Å": 2.27, "in_the_perfect_film": "Ga at 1.88 Å (4 O), Ga at 2.04 Å (5 O), In at 2.22 Å (6 O), In at 2.49 Å (5 O)", "moved_from_there_Å": 0.64, "initial-state_shift_in_r²SCAN_eV": 1.15, "of_which_the_change_from_the_perfect_film_eV": 0.92, "absorption_in_the_perfect_film": {"cross-section_in_Mb_at_every_0.5_eV_from_528_eV": {"r²SCAN, whole hole": "0.00 0.00 0.00 0.00 0.00 0.00 0.02 0.09 0.24 0.44 0.65 0.86 1.12 1.12 0.91 0.75 0.75 0.79 0.75 0.69 0.70 0.66 0.62 0.62 0.62 0.61 0.61 0.58 0.51 0.44 0.42 0.42 0.38 0.36 0.38 0.35 0.30 0.28 0.27 0.24 0.22", "r²SCAN, half a hole": "0.00 0.00 0.00 0.00 0.00 0.02 0.07 0.17 0.31 0.44 0.54 0.75 1.02 1.08 0.96 0.88 0.92 0.93 0.87 0.87 0.87 0.81 0.79 0.80 0.75 0.73 0.77 0.78 0.70 0.62 0.59 0.51 0.44 0.46 0.46 0.40 0.36 0.34 0.30 0.26 0.27", "LAK, whole hole": "0.00 0.00 0.00 0.00 0.00 0.01 0.03 0.11 0.26 0.46 0.64 0.84 1.09 1.10 0.90 0.71 0.69 0.74 0.72 0.68 0.69 0.64 0.60 0.59 0.58 0.58 0.58 0.56 0.51 0.46 0.43 0.42 0.38 0.37 0.38 0.34 0.29 0.27 0.25 0.23 0.21"}, "peaks_in_eV_(and_Mb)": {"r²SCAN, whole hole": "534.2 (1.16), 536.5 (0.79)", "r²SCAN, half a hole": "534.3 (1.09), 536.3 (0.94), 541.3 (0.79)", "LAK, whole hole": "534.2 (1.13), 536.6 (0.75)"}, "edge_eV": {"r²SCAN, whole hole": 532.03, "r²SCAN, half a hole": 531.8, "LAK, whole hole": 531.97}, "mean_energy_eV": {"r²SCAN, whole hole": 538.49, "r²SCAN, half a hole": 538.77, "LAK, whole hole": 538.47}}, "absorption_with_the_defect": {"cross-section_in_Mb_at_every_0.5_eV_from_528_eV": {"r²SCAN, whole hole": "0.00 0.00 0.00 0.00 0.00 0.00 0.04 0.13 0.26 0.54 0.78 0.87 0.98 1.12 0.96 0.76 0.76 0.76 0.68 0.64 0.59 0.58 0.56 0.50 0.51 0.54 0.52 0.46 0.41 0.39 0.40 0.46 0.48 0.46 0.42 0.40 0.37 0.36 0.37 0.38 0.40", "r²SCAN, half a hole": "0.00 0.00 0.00 0.00 0.00 0.01 0.06 0.17 0.38 0.59 0.67 0.71 0.94 1.13 1.06 0.96 0.98 0.93 0.85 0.75 0.72 0.73 0.68 0.65 0.68 0.69 0.62 0.53 0.49 0.48 0.53 0.58 0.58 0.53 0.47 0.44 0.43 0.42 0.43 0.45 0.44", "LAK, whole hole": "0.00 0.00 0.00 0.00 0.00 0.02 0.09 0.18 0.32 0.60 0.77 0.82 0.95 1.06 0.89 0.77 0.77 0.70 0.63 0.60 0.54 0.53 0.52 0.48 0.50 0.53 0.51 0.45 0.39 0.37 0.40 0.46 0.48 0.47 0.43 0.39 0.36 0.35 0.35 0.37 0.38"}, "peaks_in_eV_(and_Mb)": {"r²SCAN, whole hole": "534.5 (1.12), 540.6 (0.54), 544.0 (0.48)", "r²SCAN, half a hole": "534.6 (1.13), 540.3 (0.70), 543.7 (0.59)", "LAK, whole hole": "534.4 (1.06), 540.6 (0.53), 544.0 (0.48)"}, "edge_eV": {"r²SCAN, whole hole": 531.96, "r²SCAN, half a hole": 531.72, "LAK, whole hole": 531.83}, "mean_energy_eV": {"r²SCAN, whole hole": 538.65, "r²SCAN, half a hole": 538.85, "LAK, whole hole": 538.6}}, "change_from_the_perfect_film_eV": {"edge": {"r²SCAN, whole hole": -0.07, "r²SCAN, half a hole": -0.09, "LAK, whole hole": -0.13}, "mean energy": {"r²SCAN, whole hole": 0.17, "r²SCAN, half a hole": 0.08, "LAK, whole hole": 0.13}}, "run_times": ["r²SCAN ground state, with core levels and field gradients, in VASP, 2 runs (167 to 168 atoms): 734 to 1,061 s each on 16 vCPUs (AMD EPYC).", "r²SCAN single point with a core hole, and its absorption at that density, in VASP, 2 runs (167 to 168 atoms): 2,201 to 2,321 s each on 16 vCPUs (AMD EPYC).", "r²SCAN single point with half a core hole, and its absorption at that density, in VASP, 2 runs (167 to 168 atoms): 2,093 to 2,329 s each on 16 vCPUs (AMD EPYC, Intel Xeon).", "LAK single point with a core hole, and its absorption at that density, in VASP, 2 runs (167 to 168 atoms): 2,503 to 3,068 s each on 16 vCPUs (AMD EPYC, Intel Xeon).", "LAK ground state, with core levels and field gradients, in VASP, 2 runs (167 to 168 atoms): 1,026 to 1,335 s each on 16 vCPUs (AMD EPYC, Intel Xeon)."]}